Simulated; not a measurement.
{"formula": "GaAl4P5", "space_group": "Imm2", "property": "point defect", "of": {"defect": "interstitial H"}, "method": {"name": "r²SCAN supercell at one k-point, searched from several starting structures in PBEsol, corrected for its size, and set against HSE06's band edges", "program": "VASP 6.6.1, with our DFT code for the band edges and the permittivity, and pydefect 0.10.1 for the correction", "known_error": "Hydrogen's levels were 0.07 eV from measured ones on average in eight semiconductors; formation energies were 0.5 eV off for Schottky and Frenkel pairs, nearly all in halides, and a like calculation of neutral oxygen vacancies was 0.8 eV off."}, "notes": ["Charges from +1 to −1 were calculated, in a supercell of 50 atoms whose images lie 9.5 Å apart. There, at one mean-value k-point, away from Γ, VASP relaxed eleven defect structures with PBEsol, and then, with r²SCAN, the best at each charge that the defect held. A relaxation stops, often at its first step in the second functional, once it is predicted to gain under 4 meV more in the first or 8 meV in the second, and that gain is counted. One that runs out of steps may have up to 50 meV left. The size correction (after Kumagai and Oba) uses a static permittivity of 9.9.", "H₂ is taken as no richer than at 1000 K and 1 bar, and all else is at 0 K.", "Only its likeliest places were calculated, so a lower one may have been missed. Only the nearest neighbours are listed, so longer bonds may be left out.", "The remaining notes are on the crystal's structure and ground state.", "The gap in r²SCAN is typically 20 to 30% too narrow, by our tests."], "values": {"host_band_gap_eV": 2.27, "stable_charges": [1, -1], "transition_levels": [{"charges": "+1/-1", "above_valence_band_eV": 1.32, "below_conduction_band_eV": 0.95}], "formation_energy_with_fermi_level_at_valence_band_top_eV": {"+1": 0.88, "0": 2.86, "-1": 3.52}, "formation_energy_with_fermi_level_in_mid_gap_eV": 2.02, "growth_for_these_energies": {"favours_the_defect": "most", "chemical_potentials_from_elements_at_0_K_eV": {"H": -0.71}, "in_equilibrium_with": ["H₂ gas at 1000 K and 1 bar"]}}, "structure": {"cell": {"a": 3.873, "b": 19.354, "c": 5.471}, "sites": [["Ga", "2a", 0, 0, 0], ["Al", "4d", 0, 0.1998, 0.0002], ["Al", "4d", 0, 0.4002, 0], ["P", "2b", 0, 0.5, 0.7497], ["P", "4d", 0, 0.0999, 0.7497], ["P", "4d", 0, 0.3, 0.7502]], "relaxed_in": "r²SCAN", "starting_structure": "a guess, made by putting other elements into another crystal's structure, and relaxing or resizing it with learned potentials"}, "ground_state": {"method": "r²SCAN", "program": "our DFT code", "energy_above_hull_meV_per_atom": 2, "magnetic_order": "none"}, "notes_on_the_results": {"notes": ["Aligned by the mean electrostatic potential, HSE06's valence-band top lies 0.31 eV below r²SCAN's, and its conduction-band bottom 0.05 eV above r²SCAN's, whose gap is 1.91 eV with the supercell's settings. Unless it is said below, a deep level stays put while those edges move, so its depth changes by that edge's shift.", "The level (+1/−1) takes more than one electron at once (negative U), and there the charge 0 lies 0.66 eV higher.", "At a charge of +1, it has 1 P at 1.41 Å. At a charge of −1, it has 4 Al at 2.09 to 2.21 Å."]}, "run_times": {"this_property": ["Our DFT code, r²SCAN single point (10 atoms, 48 k-points): 7 s on 4 vCPUs (AMD EPYC).", "Our DFT code, HSE06 single point with band energies (10 atoms, 64 k-points, bands at 2 k-points): 63 s on 16 vCPUs (AMD EPYC).", "Our DFT code, r²SCAN single point with band energies (10 atoms, 144 k-points, bands at 4 k-points): 11 s on 4 vCPUs (AMD EPYC).", "Our DFT code, r²SCAN DFPT Γ-point phonons, permittivity and Born charges with their ground state (10 atoms, 80 k-points, further k-points of its own for the field's response): 35 s on 16 vCPUs (AMD EPYC).", "pydefect, finite-size charge corrections, 11 runs: 2 s each on 4 vCPUs (Intel Xeon), summing to 22 s.", "Its runs, timed or not, include those on the perfect crystal, and any on an element, but not those behind its hull of competing phases."]}}